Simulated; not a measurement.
{"step": "SiH3CH3* → SiH2CH3* + H*", "covered_by": "I*, 7 in the cell, or 5.6 a nm²", "face": "tetragonal MoSi₂(112)", "about": "Part of a network of reactions for the thermal atomic layer deposition of MoSi2 on itself. The slab was cut from the crystal at rev-vdW-DF2's lattice (a = 3.215, c = 7.867 Å), and is 8.3 Å thick, with its lowest 57% of atoms held and Si outermost. In rev-vdW-DF2 it had the lowest surface energy of 19 endings of 9 low-index faces that aren't polar, each in its smallest cell, at chemical potentials midway between those of the film's equilibria with its two neighbouring solids. In rev-vdW-DF2's tests of this slab with Cl, CO and an adatom, a finer k-mesh than the energies' moved an energy of adsorption by up to 0.02 eV (1.8%), a wider cell (where the site was the same) by 0.03 eV (2.3%), and more held layers by 0.09 eV (7.4%), where the percentages are of those energies' mean size. Its outer atoms shift off their symmetric places, in patterns that lie within 0.02 eV a cell of one another. The film is taken to be this form of the crystal, though it may grow in another, or be amorphous.", "method": "Plane-wave PAW DFT in our DFT code. rev-vdW-DF2 made the structures and vibrations, from starts that learned potentials proposed, and r²SCAN+rVV10, optB88-vdW and RPBE are single points on those structures. optB88-vdW is close kin to rev-vdW-DF2, so their agreement shows little. RPBE has no dispersion, so it binds large fragments too weakly, to the slab and to each other. A star marks what is adsorbed. Energies are electronic, with no zero-point energy unless they say so. PET-MAD ran with D3 dispersion. The slab is Mo24Si60, with its lowest 48 atoms held, in a cell of 1.24 nm² by 27.5 Å, with a dipole correction. Its k-mesh is 2×2 shifted for structures and 3×3 for energies, which are extrapolated from a Gaussian smearing of 0.2 eV. Each energy had a search for lower electronic states. rev-vdW-DF2's also tested for a magnet, and the other methods have spin only where it found one. In a bond or a structure the slab's atoms are marked (s) and the layer's (l), and z is from the slab's highest atom under the layer alone. Atoms count as bonded within 1.22 times the sum of their covalent radii plus 0.1 Å, and hollows of different stacking aren't told apart. Wavenumbers are with the slab held still, so by the reduced mass the stretch of a bond to one of its atoms is too low, by up to about half where that atom is much the lighter. The layer is held still too, so the stretch of a heavy atom's bond to one of its light atoms can be several times too low. The layer's copies are spectators, and whatever the equation names is added to them. Every structure has that same count, which stay whole on the slab but are arranged anew, and its energy is taken against the layer alone, as its own search arranged it, which needn't be the lowest way. What is added can squeeze the spectators into the rest of a small cell, which can cost more than on a wide face at this coverage. Only a metal atom that is added, bare or in a complex, may bond to spectators, and not if one of its ligands is their like. Any other bond to one counts as another species, and so as another step. Whether such a layer would form, or last at a process's temperature, isn't tested here. Each reactant and product is at its lowest found, in a cell of its own with the whole layer. But SiH3CH3* was sought by landing the free molecule, so a lower form may lie behind a barrier. A path may pass through such a form, and the values still count from the given one.", "the_layer_alone_in_rev-vdW-DF2": {"copies_by_their_bonds": {"I to 1 Si": 6, "I to 1 Mo and 2 Si": 1}, "it_rebuilds_the_face": "It moves atoms of the slab by up to about 1.0 Å."}, "search": "The learned potential PET-MAD began 18 scans and 40 guesses with the bonds half made, tried tops in 96 further arrangements of the spectators, and refined the lowest. Another search began from a low pose of SiH3CH3* that DFT had relaxed. DFT tried only the lowest few paths, and a lower one may exist. Moves between sites, of the spectators too, are taken to be faster than the step.", "known_errors": ["Against 15 barriers of small molecules on Ru, Rh, Ir and NiAl, derived from measurements (three are those of functionals that match molecular beams, one of them RPBE), the mean absolute error was 0.41 eV (46% of the mean size) in rev-vdW-DF2, 0.50 (55%) in r²SCAN+rVV10, 0.35 (39%) in optB88-vdW and 0.16 (18%) in RPBE. On average rev-vdW-DF2 put the 7 from the gas 0.56 eV (77%) too low, the 5 splittings on the surface 0.29 eV (31%) too low and the 3 recombinations 0.28 eV (22%) too high. In rev-vdW-DF2, 29 differences between them of over 0.2 eV (0.87 on average) were 58% off, and 86% had the right sign. So rev-vdW-DF2 missed our pass mark (0.2 eV and 25%, with differences under 50% off and 85% right in sign). RPBE met it. Trends between faces are barely tested. No measured case had a halogen, a precursor or a large ligand, or was on Mo or a silicide.", "That check is of clean faces. Among spectators only two values were checked, water's binding among O on Ru and CO's barrier to burning among O on Rh (with 0.44 of a layer, against the measured 0.5), and the mean absolute error was 0.18 eV (20% of the mean size) in rev-vdW-DF2, 0.33 (37%) in r²SCAN+rVV10, 0.18 (21%) in optB88-vdW and 0.27 (30%) in RPBE. These are too few for a pass.", "A lower arrangement may exist. A fragment that is no step's reactant has seldom had such a start.", "Of 161 random states and tops on covered faces, a search twice as long from another seed found one lower by over 0.1 eV for 29 (18%), by 1.12 eV at most, and only a higher one for 25. It found one for 1 of the 2 that had none.", "In 14 random cases with no spin in the narrower cells, VASP's r²SCAN+rVV10 gave the saddles' heights over their two ends within 0.008 eV of this program's on average (1.0% of their mean size), and 0.04 eV at worst."], "outcome": "The top is a saddle that was converged on DFT's forces, with a negative curvature along its mode. DFT relaxations from its two sides gave the structures before and after it. Those could stop at 0.05 eV/Å, so either may be a shelf and no true minimum.", "top_above_the_reactants_eV": {"covered": {"r²SCAN+rVV10": 1.01, "optB88-vdW": 1.17, "RPBE": 1.83}, "clean": {"rev-vdW-DF2": 0.37, "r²SCAN+rVV10": 0.36, "optB88-vdW": 0.45, "RPBE": 0.51}}, "top_above_the_free_molecule_eV": {"covered": {"r²SCAN+rVV10": 0.69, "optB88-vdW": 0.78, "RPBE": 2.1, "signs": "agree"}, "clean": {"rev-vdW-DF2": 0.05, "r²SCAN+rVV10": 0.05, "optB88-vdW": 0.07, "RPBE": 0.65}}, "top_above_the_products_eV": {"covered": {"r²SCAN+rVV10": 1.05, "optB88-vdW": 0.83, "RPBE": 0.92}, "clean": {"rev-vdW-DF2": 1.44, "r²SCAN+rVV10": 1.6, "optB88-vdW": 1.51, "RPBE": 1.6}}, "reaction_energy_eV": {"covered": {"rev-vdW-DF2": 0.12, "r²SCAN+rVV10": -0.04, "optB88-vdW": 0.34, "RPBE": 0.91, "range": "0.95 eV, 270% of their mean size (0.38 eV without RPBE)", "signs": "differ"}, "clean": {"rev-vdW-DF2": -1.07, "r²SCAN+rVV10": -1.24, "optB88-vdW": -1.06, "RPBE": -1.1}}, "rise_of_the_top_from_the_clean_face_eV": {"r²SCAN+rVV10": 0.64, "RPBE": 1.46, "signs": "agree"}, "rates": {"about": "By transition-state theory, at kT/h over the highest in free energy of the top and the two sides, with no tunnelling, diffusion or count of equivalent paths. Where two fragments meet, a constant is per site, and is to be multiplied by both coverages. The adsorbate's atoms vibrate harmonically on a rigid slab, with imaginary modes and those under 50 cm⁻¹ raised to that, which understates the entropy of what is loosely bound. They leave out the layer's own vibrations and the entropy of its arrangements.", "°C": [200, 300, 400], "forward": {"rev-vdW-DF2_zero_point_change_to_the_top_eV": -0.08, "rev-vdW-DF2_prefactor_over_the_top_at_300_°C_per_s": "1.0e+12", "log10_rate_constant_per_s": {"rev-vdW-DF2": [1.7, 3.6, 4.9], "r²SCAN+rVV10": [2.1, 3.9, 5.1], "optB88-vdW": [0.4, 2.4, 3.9], "RPBE": [-6.7, -3.4, -1.1], "range": [8.8, 7.3, 6.2], "range_without_RPBE": [1.7, 1.5, 1.2]}}, "backward": {"rev-vdW-DF2_zero_point_change_to_the_top_eV": -0.05, "rev-vdW-DF2_prefactor_over_the_top_at_300_°C_per_s": "5.5e+13", "log10_rate_constant_per_s": {"rev-vdW-DF2": [4.4, 6.1, 7.3], "r²SCAN+rVV10": [3.1, 5.0, 6.4], "optB88-vdW": [5.4, 6.9, 8.0], "RPBE": [4.4, 6.1, 7.3], "range": [2.3, 1.9, 1.6], "range_without_RPBE": [2.3, 1.9, 1.6]}}, "from_the_gas": {"about": "Of an ideal gas that is trapped at every collision, and then either leaves or takes this step, on 15 sites a nm². It assumes a free way to where the path begins, which may be a ready hole in the layer, so the real chance may be orders of magnitude lower.", "collisions_per_site_and_s_at_10_Pa": [12000.0, 11000.0, 10000.0], "log10_chance_per_collision_if_the_way_in_is_free": {"rev-vdW-DF2": [-11.2, -9.7, -8.6], "r²SCAN+rVV10": [-10.4, -9.0, -8.1], "optB88-vdW": [-11.4, -9.9, -8.8], "RPBE": [-25.5, -21.5, -18.7], "range": [15.1, 12.5, 10.6], "range_without_RPBE": [1.0, 0.9, 0.7]}}}, "in_rev-vdW-DF2": {"apart": {"SiH3CH3*": "it lies clear of the slab", "SiH2CH3*": "Si to 1 Mo and 1 Si; H to 1 Si", "H*": "H to 1 Mo and 1 Si"}, "along_the_path": {"before": {"eV_against_the_top_on_the_structures_mesh": -0.57, "parting_Si5–H7_Å": 1.56, "bonded": "H to 1 Si"}, "top": {"eV_against_the_top_on_the_structures_mesh": 0.0, "parting_Si5–H7_Å": 2.23, "bonded": "Si to 1 Si; H to 1 Si"}, "after": {"eV_against_the_top_on_the_structures_mesh": -0.64, "parting_Si5–H7_Å": 3.31, "bonded": "Si to 1 Si; H to 1 Mo and 2 Si"}}, "at_the_top": {"bonds_to_the_slab_Å": {"Si5–Si(s)": [2.43], "H7–Si(s)": [1.57]}, "own_bonds_Å": {"C1–H2": 1.1, "C1–H3": 1.1, "C1–H4": 1.1, "C1–Si5": 1.87, "Si5–H6": 1.5, "Si5–H8": 1.49}, "bader_charge_e": -0.25, "bader_charges_e": {"C1": -0.74, "H2": 0.02, "H3": 0.04, "H4": 0.03, "Si5": 2.2, "H6": -0.63, "H7": -0.52, "H8": -0.64}, "work_function_eV": {"the_layer_alone": 5.22, "with_it": 4.89}, "wavenumbers_cm-1": "309i 66 69 126 138 161 247 465 486 561 633 689 801 843 886 1232 1387 1394 1674 2093 2170 2941 3016 3033", "to_the_nearest_spectators_Å": ["H7–I(l) 2.64", "H2–I(l) 3.08", "H6–I(l) 3.50"], "structure_Å": "C1 0.00 0.00 3.01; H2 0.12 -0.94 2.45; H3 -1.07 0.14 3.23; H4 0.55 -0.10 3.96; Si5 0.67 1.46 2.05; H6 2.15 1.43 1.84; H7 -1.26 1.45 0.93; H8 0.25 2.76 2.65; Si(s) -0.19 1.60 -0.21; I(l) -3.36 2.18 2.35; I(l) 0.58 -3.75 1.27; I(l) 5.62 1.41 2.28"}}, "notes": ["The two faces' tops are bound in unlike ways, so their difference includes a change of path.", "In RPBE the reactant lies above the free molecule at this structure, so barriers and rates from that state mean little there."], "notes_on_the_results": {"doubts": ["SiH3CH3*, with the layer, moves an atom of the slab by about 0.99 Å, so it doesn't simply lie on the face as that was cut.", "H*, with the layer, moves an atom of the slab by about 0.96 Å, so it doesn't simply lie on the face as that was cut.", "The top, with the layer, moves an atom of the slab by about 0.88 Å, so it doesn't simply lie on the face as that was cut."]}, "run_times": ["a search for a fragment's layers with the learned potential PET-MAD (102 atoms): 2,400 s on 16 vCPUs (AMD EPYC).", "anneals by molecular dynamics, and relaxations with a learned potential, and not DFT (91 atoms): 99 s on one shared H100.", "relaxations with a learned potential, and not DFT (91 atoms): 2 s on one shared H100.", "rev-vdW-DF2 relaxation of a slab in our DFT code, 5 runs (91 atoms): 82 to 121 s each on 16 vCPUs (AMD EPYC, Intel Xeon).", "rev-vdW-DF2 single point on a slab in our DFT code, with a search for lower electronic states, 4 runs (91 to 99 atoms): 32 to 787 s each on 16 vCPUs (AMD EPYC, Intel Xeon).", "a search for a fragment's poses with the learned potential PET-MAD (92 atoms): 334 s on 16 vCPUs (AMD EPYC).", "a search for a step's saddles with the learned potential PET-MAD, 3 runs (92 to 99 atoms): 1,550 to 2,032 s each on 16 vCPUs (AMD EPYC, Intel Xeon).", "a search for a fragment's poses among spectators with the learned potential PET-MAD (99 atoms): 535 s on 16 vCPUs (Intel Xeon).", "rev-vdW-DF2 search for a saddle and its ends in our DFT code, with the learned potential PET-MAD choosing the steps, 2 runs (99 atoms): 1,894 to 7,109 s each on 16 vCPUs (Intel Xeon).", "r²SCAN+rVV10 single point on a slab in our DFT code, with a search for lower electronic states, 2 runs (91 to 99 atoms): 152 to 237 s each on 16 vCPUs (AMD EPYC, Intel Xeon).", "optB88-vdW single point on a slab in our DFT code, with a search for lower electronic states, 2 runs (91 to 99 atoms): 55 to 70 s each on 16 vCPUs (AMD EPYC).", "RPBE single point on a slab in our DFT code, with a search for lower electronic states, 2 runs (91 to 99 atoms): 51 to 124 s each on 16 vCPUs (AMD EPYC, Intel Xeon).", "rev-vdW-DF2 force constants of an adsorbate by finite differences in our DFT code, 2 runs (99 atoms): 436 to 654 s each on 16 vCPUs (AMD EPYC, Intel Xeon)."]}